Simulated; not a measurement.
{"formula": "ScAl3C3", "space_group": "P6_3/mmc", "property": "point defect", "of": {"defect": "C vacancy", "site": ["C", "4f", "1/3", "2/3", 0.0869]}, "method": {"name": "DD-RSH-CAM supercell at one k-point, with the atoms held where r²SCAN left them after a search in PBEsol, and corrected for its size", "program": "VASP 6.6.1, with our DFT code for the band gap and the permittivities, and pydefect 0.10.1 for the correction", "known_error": "Seven anion vacancies' levels were 0.2 eV from measured ones on average."}, "notes": ["A shallow level's depth isn't the hybrid's own, since the model takes its mass and permittivity from the study in r²SCAN.", "The remaining notes are on the crystal's structure and ground state.", "In an intermetallic compound, boride, carbide or silicide of a transition metal, the gap in r²SCAN can be too wide as well as too narrow."], "caution": "Some of these results are doubtful; see the notes after them.", "structure": {"cell": {"a": 3.346, "c": 16.722}, "sites": [["Sc", "2a", 0, 0, 0], ["Al", "2c", "1/3", "2/3", 0.25], ["Al", "4f", "1/3", "2/3", 0.6295], ["C", "2d", "1/3", "2/3", 0.75], ["C", "4f", "1/3", "2/3", 0.0869]], "relaxed_in": "r²SCAN", "starting_structure": "a measured one from the Crystallography Open Database"}, "values": {"host_band_gap_eV": 0.77, "stable_charges": [2, 1, 0], "further_charges_may_be_stable": true, "transition_levels": [{"charges": "+2/+1", "above_valence_band_eV": 0.77, "below_conduction_band_eV": 0.0, "kind": "shallow donor"}, {"charges": "+1/0", "above_valence_band_eV": 0.77, "below_conduction_band_eV": 0.0, "kind": "shallow donor"}]}, "ground_state": {"method": "r²SCAN", "program": "our DFT code", "energy_above_hull_meV_per_atom": 0, "magnetic_order": "none"}, "notes_on_the_results": {"notes": ["Charges from +4 to +2 were calculated, in a supercell of 126 atoms whose images lie 10.0 Å apart. There, at one mean-value k-point, away from Γ, VASP relaxed six defect structures with PBEsol, and then, with r²SCAN, the best at each charge that the defect held. A relaxation stops, often at its first step in the second functional, once it is predicted to gain under 4 meV more in the first or 8 meV in the second, and that gain is counted. One that runs out of steps may have up to 50 meV left. The size correction (after Kumagai and Oba) uses a static permittivity of 22 to over 200 by axis. Of two sites it is on the one that is lowest at a charge of +4, by 0.86 eV in PBEsol. Its other charges were started only there, and on another site its levels may differ.", "VASP then ran DD-RSH-CAM on one of the defect's structures and on the perfect cell, with the atoms held. Those are the states that were stable in r²SCAN or might become so, and the hybrid hasn't tested any other charge. The valence-band top is the perfect cell's highest level, moved by r²SCAN's step from its k-point to the true top, and the gap of 0.8 eV is DD-RSH-CAM's by our DFT code. DD-RSH-CAM's share of exact exchange falls from 100% at short range to 10% at long range, which is the inverse of the crystal's electronic permittivity, and is half way between at 0.4 Å.", "As the Fermi level rises through the gap, the defect's charge goes from +2 to +1, then 0. (+2/+1) is shallow: no supercell had that charge, and a hydrogen-like model with a calculated band mass of 0.39 free-electron masses binds it by under 0.01 eV. (+1/0) is shallow: no supercell had that charge, and a hydrogen-like model with a calculated band mass of 0.39 free-electron masses binds it by under 0.01 eV. No negative state was found to be stable in the gap.", "Counting from the valence-band top, the study from r²SCAN's energies, in HSE06's gap of 0.7 eV, has (+2/+1) shallow, under 0.01 eV from the conduction-band bottom by a hydrogen-like model; (+1/0) shallow, under 0.01 eV from the conduction-band bottom by a hydrogen-like model.", "At a charge of +2, its 3 nearest Al (at first 2.06 Å away) move about 0.1 Å outwards, and its 3 nearest Sc (at first 2.42 Å away) move about 0.15 Å outwards.", "No run was made at a charge of +1 and 0, so a deeper state there isn't ruled out. No run was made at a negative charge, since the search stops where PBEsol shows no level of the defect's own for more electrons, so such a state isn't ruled out."]}, "run_times": {"this_property": ["Our DFT code, r²SCAN DFPT permittivity and Born charges with their ground state (14 atoms, 128 k-points, 363-point k-mesh for the density and further k-points of its own for the field's response): 24 s on 16 vCPUs (AMD EPYC).", "Our DFT code, RPA@r²SCAN dielectric matrix at one q-point with its ground state (14 atoms, 9 k-points, 676 empty bands, 150 eV screening cutoff): 9 s on 16 vCPUs (AMD EPYC).", "Our DFT code, DD-RSH-CAM single point (14 atoms, 128 k-points): 32 s on 16 vCPUs (AMD EPYC).", "Our DFT code, r²SCAN single point (14 atoms, 98 k-points): 6 s on 4 vCPUs (AMD EPYC).", "Our DFT code, HSE06 single point (14 atoms, 128 k-points): 22 s on 16 vCPUs (AMD EPYC).", "Our DFT code, r²SCAN single point with band energies (14 atoms, 162 k-points, bands at 4 k-points): 6 s on 4 vCPUs (AMD EPYC).", "Our DFT code, r²SCAN DFPT Γ-point phonons, permittivity and Born charges with their ground state (14 atoms, 128 k-points, 363-point k-mesh for the density and further k-points of its own for the field's response): 25 s on 16 vCPUs (AMD EPYC).", "Our DFT code, r²SCAN DFPT Γ-point phonons with their ground state (14 atoms, 507 k-points): 32 s on 16 vCPUs (AMD EPYC).", "pydefect, finite-size charge corrections, 8 runs: 3 to 5 s each on 4 vCPUs (AMD EPYC), summing to 29 s.", "Its runs, timed or not, include those on the perfect crystal, and the semilocal search for the defect's structures."]}}